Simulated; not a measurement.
{"formula": "SrAg2O2", "space_group": "I4_1/amd", "property": "electronic permittivity and Born charges", "method": {"name": "HSE06 perturbation theory, with the ions held, on the structure from r²SCAN", "program": "dft", "known_error": "In our tests of HSE06 on 19 crystals without moments, the electronic permittivity was typically 2% from the measured one, and at worst 35% too low."}, "notes": ["The indices and the reflectance, at normal incidence, hold well below the gap and above the vibrations, and the polarisability is by Clausius and Mossotti's relation. A single permittivity is a mean over directions, and the single index and the reflectance follow from the mean electronic permittivity. The principal indices are listed lowest first, and the birefringence is their spread.", "Tensors have x along a and y in the plane of a and b, and a Born tensor is that of the atom at its site's listed position, with a row for each direction of the field.", "The structure's stability wasn't tested in HSE06.", "The remaining notes are on the crystal's structure and ground state.", "r²SCAN puts Cu's and Ag's filled d levels too high, so such a compound's gap is typically 0.8 to 1.5 eV too narrow, and can close."], "caution": "Some of these results are doubtful; see the notes after them.", "structure": {"origin_choice": 2, "cell": {"a": 5.613, "c": 10.589}, "sites": [["Ag", "8c", 0, 0, 0], ["Sr", "4b", 0, 0.25, 0.375], ["O", "8e", 0, 0.25, 0.1464]], "relaxed_in": "r²SCAN", "starting_structure": "a calculated one, made by putting other elements into a structure from the Materials Project or the Crystallography Open Database and relaxing it with the learned potential PET-OMat"}, "values": {"electronic_permittivity": 4.98, "refractive_index": 2.23, "principal_refractive_indices": [2.195, 2.25, 2.25], "birefringence": 0.054, "reflectance_below_the_gap": 0.145, "electronic_polarisability_Å3_per_formula_unit": 11.4, "electronic_permittivity_tensor": [[5.06, 0, 0], [0, 5.06, 0], [0, 0, 4.82]], "born_charges_e": [{"site": "Ag", "mean": 0.83, "tensor": [[0.36, 0, 0], [0, 1.17, 0.63], [0, 0.39, 0.95]]}, {"site": "Sr", "mean": 2.72, "tensor": [[2.57, 0, 0], [0, 2.57, 0], [0, 0, 3.02]]}, {"site": "O", "mean": -2.19, "tensor": [[-1.75, 0, 0], [0, -2.35, 0], [0, 0, -2.46]]}]}, "ground_state": {"method": "r²SCAN", "program": "dft", "energy_above_hull_meV_per_atom": 49, "magnetic_order": "none"}, "notes_on_the_results": {"notes": ["Those differ slightly, which adds to the error of any difference between the runs, and can by itself fail a check.", "The field's k-mesh was a little too coarse. So HSE06's response is corrected by two thirds of the change that r²SCAN shows from that mesh to a converged one, since HSE06's electronic permittivity changed by about that share in our tests. Uncorrected, the mean electronic permittivity is 4.92.", "The remaining notes are on the crystal's structure and ground state.", "The crystal's relaxation began in space group C2/c with 10 atoms in the primitive cell, and ended within 0.03 Å of the higher symmetry of space group I4_1/amd."]}, "run_times": {"this_property": ["HSE06 single point (10 atoms, 32 k-points): 6 s on 16 vCPUs (AMD EPYC).", "HSE06 DFPT permittivity and Born charges with their ground state (10 atoms, 32 k-points): 7.0 min on 16 vCPUs (AMD EPYC).", "r²SCAN DFPT permittivity and Born charges with their ground state (10 atoms, 32 k-points): 67 s on 16 vCPUs (AMD EPYC).", "r²SCAN DFPT permittivity and Born charges with their ground state (10 atoms, 100 k-points, further k-points of its own for the field's response): 30 s on 16 vCPUs (AMD EPYC).", "Together these used 2.3 vCPU-hours."]}}